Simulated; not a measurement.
{"title": "HF breaking the Ge–Si back bond of (*Si)₂(*SiH)GeF, with H₂O as the proton's relay, on Si(100)-(2×1), with one H on each dimer atom", "sort": "cleavage of a back bond", "process": "chemical etching, by neutral molecules or atoms in a vacuum, with no ions, light or solvent", "equation": "(*Si)₂(*SiH)GeF + HF(g) + H₂O(g) → (*Si)(*SiH)GeF₂ + *SiH + H₂O(g)", "notation": "A star marks an atom that is bound to the rest of the solid, a dot a dangling bond, and (g) one molecule or atom in the gas.", "surface": "Si(100)-(2×1), with one H on each dimer atom. Ge took the place of the reacting Si atom. On the reacting Ge atom, F took the place of H.", "molecules": ["HF, hydrogen fluoride", "H₂O, water"], "series": [{"series": "A molecule breaks one of a surface atom's bonds (the etchant: HF; the surface: Si(100)-(2×1), with one H on each dimer atom; the site: 1; the bond: to *Si (a back bond); the atom's end groups: F; the atom's bonds to the solid: 3; the reacting element: Ge)", "what_changes": "the proton's relay", "here": "H₂O"}, {"series": "A molecule breaks one of a surface atom's bonds (the etchant: HF; the proton's relay: H₂O; the surface: Si(100)-(2×1), with one H on each dimer atom; the site: 1; the atom's end groups: F; the atom's bonds to the solid: 3; the reacting element: Ge; the kind of bond: one to the solid)", "what_changes": "the bond", "here": "to *Si (a back bond)"}, {"series": "A molecule breaks one of a surface atom's bonds (the etchant: HF; the proton's relay: H₂O; the surface: Si(100)-(2×1), with one H on each dimer atom; the site: 1; the bond: to *Si (a back bond); the atom's end groups: F; the atom's bonds to the solid: 3)", "what_changes": "the reacting element", "here": "Ge"}], "method": {"slab": "The slab was cut from the bulk crystal, with 7 atomic layers and an H-capped back. The lowest 2 layers and their H are held. For this record DFT relaxed all but the 32 held atoms of the slab's 80 (GeSi₅₅H₂₃F), in a periodic cell of 10.87 by 10.87 Å at 90° (1.18 nm²) that is 25 Å high.", "dft": "Plane-wave PAW DFT, with a cutoff of 570 eV (around which the plane waves fade out), a 2×2 mesh of k-points shifted from Γ by 0.5 and 0.5 of a step, Gaussian smearing of 0.01 eV and a dipole correction. Each gas is one molecule in a box, at the same cutoff. Structures were converged on r²SCAN+rVV10's own forces, to 0.03 eV/Å unless a doubt says otherwise, by our optimiser, in which a learned potential only chooses the next point. Each energy is then a single point with a search for lower electronic states, magnetic ones included. The values in HSE06-D3(BJ), rev-vdW-DF2, RPBE and ωB97M-V are such single points on r²SCAN+rVV10's structures, and not those methods' own minima or saddles. RPBE has no dispersion term, so can put a state that dispersion binds, as it does a large adsorbed molecule, far too high.", "search": "Paths were searched with the potential PET-MAD (PET-MAD-S 1.6, learned from r²SCAN without spin), with D3(BJ) added. From 2 choices of reacting atoms it relaxed 160 poses with the bonds half made, tried to climb from 10 of them to saddles, and drove the bonds from 16 other starts, and found 11 paths, repeats included. 5 of the lowest paths were then tried in DFT. The record gives one that runs downhill from the gas if there is one, and otherwise the lowest, preferring those without side reactions. Each saddle has a negative curvature in DFT, and was followed down on both sides. A lower path, or another reaction altogether, may exist. Any barrier between the gas and the path's start wasn't searched for in DFT. Beside those counts, a second search from 33 new starts, with another learned potential, offered DFT two further paths. The lowest product was also sought by a second search, from new starts.", "zero_point_terms": "They are harmonic, from the vibrations of 15 atoms at and around the reacting bonds, with all the others held.", "warnings": "The optimiser's points go through the program's interface for dynamics, which can warn of a trajectory's energy whenever the search jumps to an unrelated structure. A real change of electronic state at a given structure shows against its single point, and is then listed as a doubt."}, "known_errors": ["Where 17 saddles from the same search were set against experiments, mostly for small molecules on silicon and metals, r²SCAN+rVV10's energy from the gas was off by 0.38 eV on average (70% of their mean size), and too low in 16. Against seven measured activation energies of eliminations from silanes, halodisilanes and germanes in the gas, r²SCAN+rVV10 with zero-point terms was off by 0.18 eV on average (8%), and missed our mark on the changes between like reactions (0.28 eV off, or about 100% of their mean size). On those molecules ωB97M-V (7%) and CCSD(T) (5%) met our marks. The highest step of one atom's removal didn't predict the measured activation energies of eight whole etches of Si and SiO₂, and missed our mark. Three of those, all by halogens or their atoms, had a stage for which no path to a stable product was found, and the other five were off by 0.8 eV on average (about 80%).", "In a random 44 steps with a whole barrier, a harder search from another seed moved that by a mean 0.04 eV (3%), and lowered no highest saddle by over 0.05 eV, but in two it found only a barrier 0.3 or 0.5 eV (5 or 48%) higher. Of eight with a partial or stray path, it lowered one by 1.05 eV (75% of those barriers' mean). Of 11 with no barrier, it gave a saddle in one. ", "Energies are electronic ones, extrapolated to no smearing, with no zero-point, thermal or entropy terms and no spin–orbit coupling. They hold for this slab and coverage, and the slab's size wasn't varied for this case."], "doubts": ["This is the flat monohydride, whereas a wafer that was last cleaned in HF is rougher and richer in H."], "reacting_bonds": {"mechanism_searched": "The reacting Ge atom gains F, and the Si atom from which it parts gains H. The proton goes by way of H₂O, which takes it and gives up one of its own.", "site_and_mechanism": "by a relay", "bonds_to_form": ["Ge49–F81", "O83–H82", "Si41–H84"], "bonds_to_break": ["F81–H82", "O83–H84", "Ge49–Si41"]}, "outcome": "One saddle was found on the path.", "values": [{"quantity": "barrier", "definition": "The energy of the saddle less that of the adsorbed complex. The path itself starts 0.08 eV above the latter, and no barrier between those two was calculated.", "eV": {"r²SCAN+rVV10": 1.81, "HSE06-D3(BJ)": 2.02, "rev-vdW-DF2": 1.77, "RPBE": 2.05, "ωB97M-V": 2.12}, "agreement": "The slab's 4 methods with dispersion span 0.35 eV, or 19% of r²SCAN+rVV10's value.", "zero_point_term_to_add_eV": {"r²SCAN+rVV10": -0.14}}, {"quantity": "saddle's energy from the gas", "definition": "The energy of the saddle less that of the reactants apart. It's negative where the saddle lies below the gas's level.", "eV": {"r²SCAN+rVV10": 0.75, "HSE06-D3(BJ)": 1.08, "rev-vdW-DF2": 0.8, "RPBE": 1.67, "ωB97M-V": 1.13}, "agreement": "The slab's 4 methods with dispersion agree on the sign, and span 0.38 eV, or 51% of r²SCAN+rVV10's value. RPBE, without dispersion, has the same sign as r²SCAN+rVV10.", "zero_point_term_to_add_eV": {"r²SCAN+rVV10": 0.03}}, {"quantity": "reverse barrier", "definition": "The energy of the saddle less that of the path's end.", "eV": {"r²SCAN+rVV10": 1.29, "HSE06-D3(BJ)": 1.33, "rev-vdW-DF2": 1.2, "RPBE": 1.27, "ωB97M-V": 1.65}, "agreement": "The slab's 4 methods with dispersion span 0.45 eV, or 35% of r²SCAN+rVV10's value.", "zero_point_term_to_add_eV": {"r²SCAN+rVV10": -0.05}}, {"quantity": "adsorption energy", "definition": "The energy of the adsorbed complex less that of the reactants apart. It's negative where the gas binds, before it reacts. Only places near the reacting sites were searched.", "eV": {"r²SCAN+rVV10": -1.05, "HSE06-D3(BJ)": -0.95, "rev-vdW-DF2": -0.97, "RPBE": -0.39, "ωB97M-V": -1.0}, "agreement": "The slab's 4 methods with dispersion agree on the sign, and span 0.10 eV, or 10% of r²SCAN+rVV10's value. RPBE, without dispersion, has the same sign as r²SCAN+rVV10.", "zero_point_term_to_add_eV": {"r²SCAN+rVV10": 0.17}}, {"quantity": "reaction energy", "definition": "The energy of the products apart less that of the reactants apart. It's negative where the step releases energy. The surface after was relaxed from this path's end, and may not be in its lowest form.", "eV": {"r²SCAN+rVV10": -0.07, "HSE06-D3(BJ)": 0.17, "rev-vdW-DF2": 0.01, "RPBE": 0.38, "ωB97M-V": -0.04}, "agreement": "The slab's 4 methods with dispersion disagree on the sign, and span 0.24 eV. RPBE, without dispersion, has the opposite sign to r²SCAN+rVV10.", "zero_point_term_to_add_eV": {"r²SCAN+rVV10": 0.01}}, {"quantity": "reaction energy before anything leaves", "definition": "The energy of the path's end less that of the reactants apart.", "eV": {"r²SCAN+rVV10": -0.54, "HSE06-D3(BJ)": -0.25, "rev-vdW-DF2": -0.4, "RPBE": 0.39, "ωB97M-V": -0.53}, "agreement": "The slab's 4 methods with dispersion agree on the sign, and span 0.29 eV, or 54% of r²SCAN+rVV10's value. RPBE, without dispersion, has the opposite sign to r²SCAN+rVV10.", "zero_point_term_to_add_eV": {"r²SCAN+rVV10": 0.09}}, {"quantity": "desorption energy of what leaves", "definition": "The energy of the products apart less that of the path's end. It includes the surface's relaxation afterwards, and no barrier to it was searched for.", "eV": {"r²SCAN+rVV10": 0.47, "HSE06-D3(BJ)": 0.42, "rev-vdW-DF2": 0.41, "RPBE": -0.01, "ωB97M-V": 0.49}, "agreement": "The slab's 4 methods with dispersion agree on the sign, and span 0.08 eV, or 17% of r²SCAN+rVV10's value.", "zero_point_term_to_add_eV": {"r²SCAN+rVV10": -0.08}}], "rate_constants": {"about": "log₁₀ of rates in s⁻¹ over one saddle at one site, by harmonic transition-state theory. Each takes its method's energies, and r²SCAN+rVV10's quantum vibrations of the atoms that the zero-point terms cover, with those under 50 cm⁻¹ raised to that. The spread is that of the methods with dispersion. It isn't the whole error, since tunnelling, other paths, anharmonic motion and the other atoms' entropy are left out. None is given where a barrier is too low for the theory, or from a molecule that the method binds by under 3kT. They haven't been checked against measurements, and aren't rates of growth or etching.", "tables": [{"of": "From the adsorbed complex over the saddle. The molecule can desorb instead, so this doesn't rank gases by how readily they react.", "rates": [{"celsius": 25, "log10_per_second": {"r²SCAN+rVV10": -16.5, "HSE06-D3(BJ)": -20.1, "rev-vdW-DF2": -15.9, "RPBE": -20.6, "ωB97M-V": -21.8}, "spread_in_decades": 5.9}, {"celsius": 250, "log10_per_second": {"r²SCAN+rVV10": -4.4, "HSE06-D3(BJ)": -6.5, "rev-vdW-DF2": -4.1, "RPBE": -6.8, "ωB97M-V": -7.4}, "spread_in_decades": 3.3}, {"celsius": 600, "log10_per_second": {"r²SCAN+rVV10": 2.1, "HSE06-D3(BJ)": 0.8, "rev-vdW-DF2": 2.2, "RPBE": null, "ωB97M-V": 0.2}, "spread_in_decades": 2.0}]}, {"of": "Backwards from the path's end over the saddle. The molecule can desorb instead, so this doesn't rank gases by how readily they react.", "rates": [{"celsius": 25, "log10_per_second": {"r²SCAN+rVV10": -8.9, "HSE06-D3(BJ)": -9.5, "rev-vdW-DF2": -7.4, "RPBE": null, "ωB97M-V": -15.0}, "spread_in_decades": 7.6}, {"celsius": 250, "log10_per_second": {"r²SCAN+rVV10": 0.0, "HSE06-D3(BJ)": -0.4, "rev-vdW-DF2": 0.9, "RPBE": null, "ωB97M-V": -3.5}, "spread_in_decades": 4.4}, {"celsius": 600, "log10_per_second": {"r²SCAN+rVV10": 4.7, "HSE06-D3(BJ)": 4.5, "rev-vdW-DF2": 5.2, "RPBE": null, "ωB97M-V": 2.6}, "spread_in_decades": 2.6}]}]}, "notes": ["A separate search over sites and conformers found no product of this equation alone that lies more than 0.05 eV below this path's.", "HSE06-D3(BJ)'s values are less sure, since the program warned of the saddle (dispersion reference change)."], "states": {"about": "All of these are r²SCAN+rVV10's, unless a key names another method. An atom's number is its place in the cell, and a bonded neighbour is any atom within about 1.3 times the sum of the covalent radii, which at a saddle can be a mere contact. Energies count from the surface before the step, with any arriving gas far away. An imaginary wavenumber is from DFT's curvature along a direction that the optimiser's model gave, so its size is a lower limit. Stiff vibrations are the harmonic ones above 1300 cm⁻¹, of the atoms around the reacting bonds alone. Bader's charges are left out where their basins were doubtful, and on a slab with covalent bonds between like atoms, where their signs can mislead. Löwdin's are on another scale, and are too positive by the electrons that their orbitals miss, as their mean shows. A slab's gap and edges are those of the whole thin slab at its k-points, surface states and underside included, so they aren't the material's own. Those points omit Γ, so they can overstate even the slab's gap, and serve only to compare states. Where a molecule has no bound empty level, its LUMO is a state of its box. The dipole is the whole cell's, and is positive where its positive end is on top.", "in_order": [{"state": "the surface before the step", "is": "a minimum", "lengths_Å": {"Ge49–Si41": 2.39}, "stiff_vibrations_per_cm": [2171, 2173], "bonded_neighbours_Å": {"Si41": "Si50 2.35, Si37 2.35, Si34 2.37, Ge49 2.39", "Ge49": "F80 1.76, Si48 2.39, Si41 2.39, Si52 2.45"}, "loewdin_charges_e": {"Si41": 0.01, "Ge49": 0.54, "mean of all atoms": 0.04}, "gap_eV": {"r²SCAN+rVV10": 1.67, "HSE06-D3(BJ)": 2.09}, "band_edges_from_the_vacuum_eV": {"r²SCAN+rVV10": {"highest_filled": -5.56, "lowest_empty": -3.89}, "HSE06-D3(BJ)": {"highest_filled": -5.81, "lowest_empty": -3.72}}, "dipole_e_Å": -0.19}, {"state": "the first arriving gas", "is": "a molecule of HF", "lengths_Å": {"F81–H82": 0.92}, "stiff_vibrations_per_cm": [4095], "bonded_neighbours_Å": {"F81": "H82 0.92", "H82": "F81 0.92"}, "loewdin_charges_e": {"F81": -0.46, "H82": 0.53, "mean of all atoms": 0.04}, "homo_lumo_gap_eV": {"r²SCAN+rVV10": 9.73, "HSE06-D3(BJ)": 10.74}}, {"state": "the second arriving gas", "is": "a molecule of H₂O", "lengths_Å": {"O83–H84": 0.96}, "stiff_vibrations_per_cm": [1643, 3811, 3912], "bonded_neighbours_Å": {"O83": "H84 0.96, H85 0.96", "H84": "O83 0.96"}, "loewdin_charges_e": {"O83": -0.73, "H84": 0.43, "mean of all atoms": 0.04}, "homo_lumo_gap_eV": {"r²SCAN+rVV10": 7.22, "HSE06-D3(BJ)": 7.97}}, {"state": "the adsorbed complex", "is": "a minimum off the path, the lowest that was found with the gas whole, which may lie at another site", "energy_eV": -1.05, "lengths_Å": {"O83–H82": 1.48, "F81–H82": 0.98, "O83–H84": 0.96, "H85–F80": 1.68, "F81–Si46": 2.96}, "stiff_vibrations_per_cm": [1645, 2167, 2185, 2839, 3521, 3848], "bonded_neighbours_Å": {"Si46": "Si35 2.35, Si54 2.35, Si51 2.35, Si34 2.38", "F80": "Ge49 1.81", "F81": "H82 0.98", "H82": "F81 0.98", "O83": "H84 0.96, H85 0.98", "H84": "O83 0.96", "H85": "O83 0.98"}, "loewdin_charges_e": {"Si46": 0.07, "F80": -0.49, "F81": -0.5, "H82": 0.45, "O83": -0.66, "H84": 0.43, "H85": 0.43, "mean of all atoms": 0.04}, "gap_eV": {"r²SCAN+rVV10": 1.66, "HSE06-D3(BJ)": 2.09}, "dipole_e_Å": 0.06}, {"state": "the path's start", "is": "a minimum", "energy_eV": -0.98, "lengths_Å": {"Ge49–F81": 3.29, "O83–H82": 1.51, "Si41–H84": 4.64, "F81–H82": 0.98, "O83–H84": 0.96, "Ge49–Si41": 2.4}}, {"state": "the saddle", "is": "a saddle", "energy_eV": 0.75, "lengths_Å": {"Ge49–F81": 1.82, "O83–H82": 1.0, "Si41–H84": 1.83, "F81–H82": 1.52, "O83–H84": 1.21, "Ge49–Si41": 3.05}, "angles_deg": {"H82–F81–Ge49": 118, "Si41–Ge49–F81": 88, "F81–H82–O83": 148, "H84–O83–H82": 94, "O83–H84–Si41": 159, "Ge49–Si41–H84": 64}, "imaginary_wavenumber_per_cm": 868, "stiff_vibrations_per_cm": [1421, 1567, 2157, 2179, 3100, 3503], "bonded_neighbours_Å": {"Si41": "H84 1.83, Si50 2.35, Si37 2.36, Si34 2.38", "Ge49": "F81 1.82, F80 1.82, Si52 2.42, Si48 2.44", "F81": "Ge49 1.82", "H82": "O83 1.00", "O83": "H85 0.98, H82 1.00, H84 1.21", "H84": "O83 1.21, Si41 1.83"}, "loewdin_charges_e": {"Si41": -0.19, "Ge49": 0.83, "F81": -0.47, "H82": 0.44, "O83": -0.54, "H84": 0.24, "mean of all atoms": 0.04}, "gap_eV": {"r²SCAN+rVV10": 1.53, "HSE06-D3(BJ)": 1.95}, "dipole_e_Å": -0.09}, {"state": "the path's end", "is": "a minimum", "energy_eV": -0.54, "lengths_Å": {"Ge49–F81": 1.77, "O83–H82": 0.97, "Si41–H84": 1.49, "F81–H82": 1.78, "O83–H84": 2.78, "Ge49–Si41": 3.52}, "stiff_vibrations_per_cm": [1635, 2172, 2173, 2189, 3647, 3854], "bonded_neighbours_Å": {"Si41": "H84 1.49, Si37 2.34, Si50 2.34, Si34 2.35", "Ge49": "F81 1.77, F80 1.77, Si52 2.42, Si48 2.45", "F81": "Ge49 1.77", "H82": "O83 0.97", "O83": "H85 0.96, H82 0.97", "H84": "Si41 1.49"}, "loewdin_charges_e": {"Si41": 0.18, "Ge49": 0.97, "F81": -0.48, "H82": 0.41, "O83": -0.73, "H84": -0.09, "mean of all atoms": 0.04}, "gap_eV": {"r²SCAN+rVV10": 1.77, "HSE06-D3(BJ)": 2.21}, "dipole_e_Å": -0.14}, {"state": "the surface after the step", "is": "a minimum", "lengths_Å": {"Ge49–F81": 1.74, "Si41–H84": 1.49, "Ge49–Si41": 3.51}, "stiff_vibrations_per_cm": [2175, 2183, 2194], "bonded_neighbours_Å": {"Si41": "H84 1.49, Si37 2.34, Si50 2.34, Si34 2.34", "Ge49": "F81 1.74, F80 1.77, Si52 2.43, Si48 2.45", "F81": "Ge49 1.74", "H84": "Si41 1.49"}, "loewdin_charges_e": {"Si41": 0.15, "Ge49": 1.0, "F81": -0.48, "H84": -0.08, "mean of all atoms": 0.04}, "gap_eV": {"r²SCAN+rVV10": 1.77, "HSE06-D3(BJ)": 2.21}, "band_edges_from_the_vacuum_eV": {"r²SCAN+rVV10": {"highest_filled": -5.83, "lowest_empty": -4.06}, "HSE06-D3(BJ)": {"highest_filled": -6.1, "lowest_empty": -3.89}}, "dipole_e_Å": -0.35}, {"state": "the leaving gas", "is": "a molecule of H₂O", "lengths_Å": {"O83–H82": 0.96}, "stiff_vibrations_per_cm": [1641, 3812, 3913], "bonded_neighbours_Å": {"H82": "O83 0.96", "O83": "H82 0.96, H85 0.96"}, "loewdin_charges_e": {"H82": 0.43, "O83": -0.73, "mean of all atoms": 0.04}, "homo_lumo_gap_eV": {"r²SCAN+rVV10": 7.22, "HSE06-D3(BJ)": 7.97}}]}, "structures": {"about": "Positions in Å of the reacting groups and the atoms that hold them, with the vacuum along +z. The minima and saddles are r²SCAN+rVV10's. The slab is periodic in its plane, so two bonded atoms may be printed a cell apart.", "the path's start": "Si34 2.72 8.16 12.48; Si37 5.44 5.43 12.27; Si41 4.18 6.77 13.74; Si48 1.38 3.97 13.69; Ge49 3.23 4.89 14.89; Si50 5.99 7.66 14.97; Si52 4.97 3.16 14.99; F80 2.58 5.35 16.51; F81 5.62 5.34 17.11; H82 5.02 5.86 17.69; O83 3.92 6.58 18.43; H84 3.96 7.54 18.31; H85 3.21 6.27 17.84", "the saddle": "Si34 2.77 8.17 12.45; Si37 5.36 5.41 12.31; Si41 4.09 6.74 13.80; Si48 1.38 3.95 13.79; Ge49 3.19 4.30 15.39; Si50 5.95 7.67 14.91; Si52 5.19 3.00 14.98; F80 2.62 2.95 16.47; F81 3.19 5.34 16.88; H82 2.64 6.75 16.77; O83 2.50 7.57 16.20; H84 2.95 7.05 15.20; H85 1.55 7.75 16.11", "the path's end": "Si34 2.71 8.23 12.42; Si37 5.42 5.43 12.23; Si41 4.20 6.86 13.62; Si48 1.37 3.92 13.83; Ge49 3.09 4.14 15.56; Si50 5.95 7.65 14.96; Si52 5.15 2.99 15.00; F80 2.54 2.99 16.79; F81 3.16 5.51 16.69; H82 2.82 7.24 16.41; O83 2.69 8.13 16.05; H84 3.27 5.98 14.38; H85 2.75 8.72 16.80"}, "run_times": ["r²SCAN+rVV10 relaxation, with the learned potential PET-MAD choosing the steps, 10 runs (80 to 85 atoms): 46 to 753 s each on 16 vCPUs (AMD EPYC, Intel Xeon).", "r²SCAN+rVV10 single point, with a search for lower electronic states, 13 runs (80 to 85 atoms): 60 to 179 s each on 16 vCPUs (AMD EPYC, AMD EPYC 9755, Intel Xeon).", "search for the step's paths with the learned potential PET-MAD and D3(BJ) (85 atoms): 1,818 s on 16 vCPUs (Intel Xeon).", "starts for a second search with the learned potential PET-MAD and D3(BJ) (85 atoms): 157 s on 8 vCPUs (Intel Xeon).", "searches for saddles and their ends with a learned potential, and not DFT (85 atoms): 100 s on one shared H100.", "single points on a second search's paths with the learned potential PET-MAD and D3(BJ) (85 atoms): 45 s on 4 vCPUs (Intel Xeon).", "r²SCAN+rVV10 relaxation of a molecule in the DFT code, with the learned potential PET-MAD choosing the steps, 3 runs (2 to 3 atoms): 11 to 25 s each on 8 vCPUs (AMD EPYC, Intel Xeon).", "r²SCAN+rVV10 single point of a molecule in the DFT code, with a search for lower electronic states, 3 runs (2 to 3 atoms): 12 to 26 s each on 8 vCPUs (AMD EPYC, Intel Xeon).", "r²SCAN+rVV10 search for saddles and their ends in the DFT code, with the learned potential PET-MAD choosing the steps (85 atoms): 2,001 s on 16 vCPUs (Intel Xeon).", "search for the lowest product with the learned potential PET-MAD and D3(BJ), 2 runs (82 to 85 atoms): 112 to 183 s each on 16 vCPUs (AMD EPYC).", "first guesses at the step's saddles with the learned potential PET-MAD and D3(BJ) (82 atoms): 263 s on 16 vCPUs (AMD EPYC).", "relaxations with a learned potential, and not DFT (82 atoms): 29 s on one shared H100.", "checks of the proposed structures with the learned potential PET-MAD and D3(BJ) (82 atoms): 20 s on 8 vCPUs (AMD EPYC).", "rev-vdW-DF2 single point of a molecule in the DFT code, with a search for lower electronic states, 3 runs (2 to 3 atoms): 9 to 31 s each on 8 vCPUs (AMD EPYC, Intel Xeon).", "RPBE single point of a molecule in the DFT code, with a search for lower electronic states, 3 runs (2 to 3 atoms): 6 to 14 s each on 8 vCPUs (AMD EPYC, Intel Xeon).", "HSE06-D3(BJ) single point of a molecule in the DFT code, with a search for lower electronic states, 3 runs (2 to 3 atoms): 12 to 28 s each on 8 vCPUs (AMD EPYC, Intel Xeon).", "ωB97M-V single point of a molecule in the DFT code, with a search for lower electronic states, 3 runs (2 to 3 atoms): 30 to 95 s each on 8 vCPUs (AMD EPYC, Intel Xeon).", "rev-vdW-DF2 single point, with a search for lower electronic states (80 atoms): 107 s on 16 vCPUs (Intel Xeon).", "RPBE single point, with a search for lower electronic states (80 atoms): 49 s on 16 vCPUs (Intel Xeon).", "HSE06-D3(BJ) single point, with a search for lower electronic states (80 atoms): 17 s on one H200.", "ωB97M-V single point, with a search for lower electronic states (80 atoms): 35 s on one H200.", "rev-vdW-DF2 single points on 4 structures in the DFT code, with a search for lower electronic states (85 atoms): 355 s on 16 vCPUs (AMD EPYC 9755).", "RPBE single points on 4 structures in the DFT code, with a search for lower electronic states (85 atoms): 287 s on 16 vCPUs (AMD EPYC 9755).", "HSE06-D3(BJ) single points on 4 structures in the DFT code, with a search for lower electronic states (85 atoms): 2,788 s on 16 vCPUs (AMD EPYC 9755).", "ωB97M-V single points on 4 structures in the DFT code, with a search for lower electronic states (85 atoms): 9,748 s on 16 vCPUs (Intel Xeon).", "r²SCAN+rVV10 force constants by finite differences in the DFT code, 5 runs (80 to 85 atoms): 781 to 2,168 s each on 16 vCPUs (AMD EPYC 9755, Intel Xeon, Intel Xeon 6975P-C).", "r²SCAN+rVV10 force constants by finite differences in the DFT code, 3 runs (2 to 3 atoms): 25 to 96 s each on 8 vCPUs (AMD EPYC, Intel Xeon)."]}